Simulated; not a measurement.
{"formula": "PtTe2F", "space_group": "C2/m", "property": "large polarons", "method": {"name": "r²SCAN+rVV10, by Fröhlich's model and Feynman's solution of it, from the band masses, the Born charges and the vibrations at Γ, with the response to a field in r²SCAN", "program": "dft", "known_error": "In our tests on six simple semiconductors and halides, the electrons' coupling lay within 20% of the value that follows from measurements in five (listed by Devreese, arXiv:cond-mat/0004497) and was half of it in CuCl (whose measured phonon we took from memory), and holes, edges of d or f bands and compounds of Pb, Bi or Po weren't tested."}, "notes": ["Spin–orbit coupling is left out. Where an edge is made of the levels of Pt or Te, other than s levels, it can change that carrier's mass severalfold, and the other values change with the mass.", "Masses are in electron masses, at the polar phonons' energy from each band edge, and α is the Fröhlich coupling. The model leaves out short-range forces, which can trap a carrier whatever its α.", "Here k is in the reciprocal vectors of the cell that is given.", "The remaining notes are on the crystal's structure and ground state.", "The ground state's two gaps alone don't show whether spin–orbit coupling has inverted the bands.", "Without spin–orbit coupling, a narrow gap in r²SCAN+rVV10 of a compound of Sb, Te, Hg or Tl can be too wide as well as too narrow.", "With spin–orbit coupling a gap in r²SCAN+rVV10 is usually too narrow, unless the bands are inverted, so it needn't be nearer the real one than the gap without."], "caution": "Some of these results are doubtful; see the notes after them.", "values": {"electron_frohlich_coupling": null, "electron_polaron_binding_meV": null, "electron_polaron_mass_m_e": null, "hole_frohlich_coupling": null, "hole_polaron_binding_meV": null, "hole_polaron_mass_m_e": null, "mean_longitudinal_polar_phonon_meV": 25}, "structure": {"cell": {"a": 13.099, "b": 3.953, "c": 7.164, "beta": 103.14}, "sites": [["Pt", "2a", 0, 0, 0], ["Pt", "2d", 0, 0.5, 0.5], ["Te", "4i", 0.1018, 0, 0.3736], ["Te", "4i", 0.3902, 0, 0.1065], ["F", "4i", 0.2744, 0, 0.8606]], "relaxed_in": "r²SCAN+rVV10", "starting_structure": "a calculated one from the Alexandria database"}, "ground_state": {"method": "r²SCAN+rVV10", "program": "dft", "energy_above_hull_meV_per_atom": 94, "magnetic_order": "none"}, "notes_on_the_results": {"notes": ["ε∞ is 17.26 and ε₀ is 23.8, and 1/ε∞ − 1/ε₀, as a mean over directions, is 0.0185. The longitudinal polar modes that screen most lie between 13 and 50 meV. One mean stands for them only roughly.", "Electrons, at a point near k = (0.37, 0, −0.48): the conductivity mass is 0.26, and α uses ⟨√m⟩² = 0.39. Summed over the polar modes, α is 0.33, and with a mean phonon of 26 meV the length √(ħ/2mω) is 19.3 Å. The polaron is bound by 8.7 meV, and its mass is 0.28. With the band's anisotropy, the coupling is taken to add to the polaron's mass as α = 0.42 would in a round band. By direction and band, the masses run from about 0.11 to 2.1 or more, so one mass stands for them only roughly. None of these numbers for the electrons counts as a value, since in r²SCAN+rVV10 another valley at the zone-boundary point k = (1, 0, −0.5), or a flat stretch of the band, lies within 0.05 eV of their edge, and the model leaves that out.", "Holes, at the zone-boundary point k = (1, 0, −0.5): the conductivity mass is 0.34, and α uses ⟨√m⟩² = 0.48. Summed over the polar modes, α is 0.34, and with a mean phonon of 25 meV the length √(ħ/2mω) is 18.0 Å. The polaron is bound by 8.4 meV, and its mass is 0.36. With the band's anisotropy, the coupling is taken to add to the polaron's mass as α = 0.43 would in a round band. By direction and band, the masses run from about 0.14 to 1.4 or more, so one mass stands for them only roughly. None of these numbers for the holes counts as a value, since in r²SCAN+rVV10 another valley at a point near k = (0.52, 0, 0.28), or a flat stretch of the band, lies within 0.05 eV of their edge, and the model leaves that out.", "With so narrow a calculated gap, ε∞ and a light band's mass can be far off, and the polarons' values with them.", "Spin–orbit coupling more than halves the gap in r²SCAN+rVV10, so these values, which leave it out, may be far off."]}, "run_times": {"this_property": ["r²SCAN+rVV10 finite-difference Γ-point phonons with their ground state (8 atoms, 225 k-points): 2.6 min on 16 vCPUs (Intel Xeon).", "r²SCAN DFPT permittivity and Born charges with their ground state (8 atoms, 225 k-points, 675-point k-mesh for the density and further k-points of its own for the field's response): 3.7 min on 16 vCPUs (Intel Xeon).", "r²SCAN+rVV10 single point with band energies, 2 runs (8 atoms, 128 k-points): 14 s (bands at 196 k-points) and 17 s (bands at 105 k-points) on 16 vCPUs.", "r²SCAN+rVV10 single point with band energies, 5 runs (8 atoms, 128 k-points): from 12 s (bands at 10 k-points) to 26 s (bands at 45 k-points) on 4 vCPUs (Intel Xeon), summing to 1.7 min.", "Together these used 1.9 vCPU-hours."]}}